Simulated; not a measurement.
{"material": "amorphous Si₇₈Mg₂₂ oxide", "family": "silicate glasses and oxynitrides", "design": {"base": "Si", "second": "Mg", "second_percent": 22, "third": null, "third_percent": 0, "fourth": null, "fourth_percent": 0, "nitrogen": 0}, "nominal_atomic_percent": {"Mg": 7.91, "O": 64.03, "Si": 28.06}, "method": "One cell of this glass, which learned potentials quenched from the melt and DFT then relaxed. One cell's values scatter about the glass's. Springs kept the hot anions from pairing. So fast a quench leaves more disorder than a real glass has, and the composition may really crystallise or unmix. VASP then calculated the cells in r²SCAN+rVV10 at one k-point, without spin. A cell counts as relaxed if no force is over 0.15 eV/Å. A learned potential proposes how the ions follow a strain or a field, and directions in which it slides are pinned. That can leave one cell's modulus a fifth too high. The moduli are Voigt's averages, an upper bound. Neighbours are counted within 1.32 times the cation's usual distance to its three nearest anions, and their means are over the cations. The mean bond length averages each kind of bond's median. The formation energy is from the elements' crystals and molecules, whose runs had their own cutoff and k-meshes, with no correction. The electrons' responses are plain r²SCAN's. The spectrum is of independent electrons on a finer mesh, with the empty bands raised by HSE06's shift. Tauc's line is fitted where α is 30,000 to 200,000 per cm, and no gap is given where it ends well below the cells' lowest transitions. The index is at 633 nm, from ε∞ in a finite field, with that spectrum's dispersion.", "check_against_measurements": {"summary": "Against measurements on dense films and bulk glasses of oxides and oxynitrides, this method's mean error, and its root-mean-square error in a change, were: density 1% low and 5% (45 cases); Young's modulus 18% low and 21% (29 cases); index 1% high and 3% (34 cases); dielectric constant κ 3% low and 37% (76 cases); Tauc gap 13% low and 23% (31 cases, and 1 with no value). Over amorphous materials of all sorts, they were 1% high and 2% for 50 bond lengths, and 1% high and 13% for 53 coordination numbers. No formation energy or thermal conductivity was compared.", "properties": {"density": {"bar": "met", "least_change_taken_as_resolved": "12%"}, "Young's modulus": {"bar": "missed, with an error in a change of 21% (23% among films), against a bar of 11% and 64% for predicting no change", "least_change_taken_as_resolved": "26%"}, "refractive index": {"bar": "missed, with an error in a change of 4.1% among films, against a bar of 3.5% and 19% for predicting no change", "least_change_taken_as_resolved": "7%"}, "dielectric constant κ": {"bar": "missed, with an error in a change of 37% (45% among films), against a bar of 15% and 90% for predicting no change", "least_change_taken_as_resolved": "57%"}, "Tauc gap": {"bar": "missed, with an error in a change of 23%, against a bar of 9% and 39% for predicting no change", "least_change_taken_as_resolved": "26%"}, "mean bond length": {"bar": "missed, with an error in a change of 2.7% among films, against a bar of 2% and 22% for predicting no change", "least_change_taken_as_resolved": "4%"}, "mean coordination number": {"bar": "missed, with an error in a change of 13% (15% among films), against a bar of 10% and 69% for predicting no change", "least_change_taken_as_resolved": "17%"}}}, "atoms_in_the_cell": {"Mg": 8, "O": 64, "Si": 28}, "density_g_per_cm3": 2.498, "youngs_modulus_gpa": 70.072, "mean_coordination": 4.167, "mean_bond_length_angstrom": 1.727, "formation_energy_ev_per_atom": -2.957, "static_dielectric_constant": 5.627, "refractive_index": 1.53, "tauc_gap_ev": 6.524, "bulk_modulus_gpa": 51.383, "shear_modulus_gpa": 27.529, "electronic_dielectric_constant": 2.312, "hse06_gap_between_levels_at_gamma_ev": 5.406, "failures": [], "structure_from_the_learned_potential": {"cubic_cell_side_angstrom": 11.056, "positions_angstrom": {"Mg": [[1.151, 9.819, 1.951], [3.95, 10.951, 7.712], [8.883, 9.747, 4.532], [5.0, 0.82, 2.008], [0.283, 0.454, 3.87], [0.489, 4.026, 9.379], [5.706, 9.484, 6.012], [3.136, 1.016, 4.764]], "O": [[9.53, 7.749, 10.739], [4.255, 9.794, 9.848], [2.877, 7.605, 9.565], [8.008, 8.582, 8.731], [8.777, 4.946, 5.701], [10.533, 4.995, 7.66], [8.509, 0.636, 7.549], [2.434, 3.788, 6.037], [0.409, 7.05, 9.0], [9.962, 6.82, 2.051], [5.591, 3.447, 5.995], [4.902, 5.733, 10.737], [7.141, 5.825, 3.95], [0.233, 0.506, 1.85], [0.585, 6.759, 4.013], [8.244, 10.033, 2.763], [4.603, 4.411, 3.9], [5.951, 8.43, 4.344], [9.844, 7.641, 7.085], [7.445, 9.215, 0.244], [7.095, 0.779, 9.713], [2.44, 0.32, 9.217], [10.41, 2.848, 1.217], [4.118, 3.39, 8.108], [7.294, 6.608, 10.276], [1.349, 1.918, 4.557], [5.883, 0.087, 7.388], [1.191, 6.565, 6.546], [0.039, 4.196, 5.105], [2.023, 4.185, 3.429], [3.044, 6.298, 4.595], [4.093, 10.363, 5.131], [2.048, 8.617, 5.254], [8.099, 2.982, 0.021], [5.38, 7.498, 8.876], [2.068, 10.639, 3.606], [7.447, 6.955, 6.502], [8.621, 4.456, 2.204], [6.088, 5.011, 8.382], [7.907, 9.416, 6.205], [6.117, 4.826, 1.716], [10.021, 0.269, 5.352], [9.11, 7.436, 4.458], [5.674, 9.926, 2.131], [0.452, 1.728, 10.3], [1.916, 5.1, 9.85], [6.974, 0.727, 1.185], [3.811, 0.731, 0.546], [4.704, 1.792, 3.836], [1.552, 2.681, 8.293], [5.55, 7.381, 1.806], [10.763, 9.127, 3.285], [9.858, 2.632, 6.764], [0.064, 0.579, 7.838], [3.611, 8.644, 3.081], [9.323, 0.678, 0.085], [6.873, 3.213, 3.682], [6.759, 2.56, 8.029], [3.571, 5.713, 1.953], [3.161, 1.363, 6.711], [9.969, 5.085, 11.054], [4.017, 9.029, 7.411], [0.905, 6.943, 0.379], [1.986, 9.806, 0.282]], "Si": [[5.243, 8.517, 2.944], [5.91, 6.142, 9.535], [8.022, 8.08, 10.279], [7.177, 4.601, 2.901], [2.866, 2.827, 7.264], [5.654, 3.639, 7.614], [10.372, 6.659, 0.507], [8.293, 8.215, 7.174], [7.233, 10.138, 1.586], [9.221, 3.866, 0.85], [3.287, 5.184, 3.449], [10.388, 7.574, 3.413], [3.128, 10.679, 10.695], [4.081, 8.456, 8.897], [3.005, 9.519, 4.317], [7.022, 0.951, 8.091], [9.881, 0.979, 6.798], [1.726, 7.058, 5.112], [1.113, 1.188, 8.901], [10.028, 4.148, 6.293], [5.415, 3.128, 4.413], [11.002, 6.631, 7.552], [5.029, 5.944, 1.277], [1.436, 3.482, 4.759], [7.855, 1.346, 10.988], [1.667, 6.65, 9.988], [8.085, 6.322, 5.149], [10.693, 1.344, 0.66]]}}, "structure_relaxed_by_dft": {"cubic_cell_side_angstrom": 11.005, "positions_angstrom": {"Mg": [[1.144, 9.773, 1.925], [3.884, 10.864, 7.444], [8.864, 9.711, 4.502], [4.965, 0.848, 1.976], [0.253, 0.459, 3.841], [0.474, 3.972, 9.378], [5.73, 9.403, 6.003], [3.083, 1.044, 4.697]], "O": [[9.525, 7.774, 10.712], [4.291, 9.693, 9.884], [2.917, 7.527, 9.567], [7.998, 8.588, 8.702], [8.657, 4.908, 5.758], [10.487, 4.96, 7.664], [8.48, 0.6, 7.561], [2.361, 3.835, 6.008], [0.441, 7.037, 8.986], [9.899, 6.787, 2.055], [5.568, 3.438, 5.951], [4.912, 5.7, 10.664], [7.082, 5.785, 3.948], [0.209, 0.497, 1.848], [0.589, 6.72, 4.006], [8.209, 10.003, 2.75], [4.553, 4.353, 3.852], [5.954, 8.398, 4.326], [9.805, 7.583, 7.071], [7.396, 9.192, 0.245], [7.016, 0.757, 9.682], [2.497, 0.287, 9.096], [10.392, 2.85, 1.133], [4.091, 3.428, 8.06], [7.319, 6.579, 10.231], [1.298, 1.935, 4.527], [5.849, 0.043, 7.33], [1.204, 6.509, 6.539], [10.961, 4.193, 5.075], [1.958, 4.204, 3.398], [3.051, 6.278, 4.575], [4.038, 10.331, 5.196], [2.009, 8.587, 5.26], [8.046, 2.992, 0.004], [5.42, 7.472, 8.824], [2.057, 10.602, 3.592], [7.375, 6.96, 6.501], [8.612, 4.42, 2.211], [6.122, 4.981, 8.328], [7.898, 9.39, 6.171], [6.107, 4.797, 1.696], [9.95, 0.273, 5.318], [9.063, 7.372, 4.468], [5.629, 9.9, 2.129], [0.484, 1.642, 10.232], [1.905, 5.042, 9.828], [6.931, 0.754, 1.195], [3.801, 0.763, 0.5], [4.678, 1.754, 3.798], [1.541, 2.661, 8.253], [5.534, 7.351, 1.792], [10.703, 9.089, 3.3], [9.804, 2.605, 6.778], [0.099, 0.529, 7.762], [3.598, 8.61, 3.106], [9.264, 0.685, 0.057], [6.852, 3.171, 3.656], [6.712, 2.515, 7.977], [3.55, 5.693, 1.919], [3.142, 1.426, 6.62], [9.912, 5.094, 10.984], [3.982, 8.942, 7.396], [0.928, 6.911, 0.418], [1.946, 9.813, 0.238]], "Si": [[5.227, 8.482, 2.933], [5.937, 6.111, 9.479], [8.011, 8.071, 10.243], [7.158, 4.568, 2.89], [2.835, 2.871, 7.218], [5.636, 3.624, 7.57], [10.337, 6.649, 0.517], [8.273, 8.195, 7.155], [7.187, 10.114, 1.581], [9.182, 3.867, 0.826], [3.254, 5.163, 3.415], [10.332, 7.528, 3.419], [3.142, 10.633, 10.609], [4.099, 8.402, 8.891], [2.977, 9.484, 4.335], [6.972, 0.908, 8.059], [9.831, 0.955, 6.779], [1.727, 7.019, 5.11], [1.149, 1.141, 8.824], [9.939, 4.126, 6.306], [5.389, 3.091, 4.378], [10.971, 6.587, 7.551], [5.016, 5.911, 1.254], [1.367, 3.504, 4.73], [7.795, 1.358, 10.93], [1.688, 6.597, 9.977], [8.008, 6.289, 5.16], [10.65, 1.321, 0.63]]}}, "run_times": ["melt and quench on the learned potential PET-MAD-S 1.6 (with VASP's single points, to correct its pressure), 6 runs (100 atoms): 4,690 to 6,564 s each on 4 vCPUs (AMD EPYC).", "r²SCAN+rVV10 relaxation in VASP, 6 runs (100 atoms): 219 to 513 s each on 16 vCPUs (AMD EPYC, Intel Xeon).", "r²SCAN response to a field in VASP, 4 runs (100 atoms): 860 to 1,780 s each on 16 vCPUs (AMD EPYC, Intel Xeon).", "r²SCAN response to a field in VASP (again, by damped steps, as the Born charges had missed their sum rule), 2 runs (100 atoms): 1,414 to 1,898 s each on 16 vCPUs (AMD EPYC).", "r²SCAN+rVV10 force constants in VASP, 4 runs (100 atoms): 515 to 1,082 s each on 16 vCPUs (AMD EPYC).", "r²SCAN+rVV10 elastic constants in VASP, 6 runs (100 atoms): 725 to 1,249 s each on 16 vCPUs (AMD EPYC, Intel Xeon).", "HSE06 levels in VASP, 4 runs (100 atoms): 118 to 178 s each on 16 vCPUs (AMD EPYC, Intel Xeon).", "r²SCAN optical spectrum in VASP, 4 runs (100 atoms): 382 to 762 s each on 16 vCPUs (AMD EPYC)."]}